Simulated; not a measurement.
{"formula": "BaZn2As2", "space_group": "Pnma", "property": "the gap in a hybrid whose share of exact exchange follows the crystal's screening", "method": {"name": "a dielectric-dependent hybrid, starting from the crystal as relaxed in r²SCAN", "program": "dft", "run_in": "DD-r²SCANH with spin–orbit coupling", "in_general": "DD-r²SCANH is r²SCAN with a share 1/ε∞ of exact exchange at every range. Elements beyond Ni bring spin–orbit coupling, except beside some lanthanides. Zero-point motion, narrowing wide gaps by up to 1 eV, is omitted. Allowing for both, over 39 solids (Riemelmoser et al., 2026, Nat. Commun. 17, 8323) its mean error was 0.1 eV for gaps under 4.5 eV and 0.4 above. HSE06 rivals it only below 2 eV. The DFT code gives the permittivity and the levels, and our own scripts find the band edges among them.", "caveats": ["This hybrid has no fitted number, but its authors chose r²SCAN as its base by agreement with measured band gaps, and this crystal may have been among those compared."]}, "notes": ["The DFT code calculated the crystal as relaxed in r²SCAN, with no atom moved, in the dielectric-dependent hybrid DD-r²SCANH, which here is r²SCAN with 8.0% exact exchange at every range."], "values": {"band_gap_by_DD-r²SCANH_in_eV": 0.8, "excess_of_the_least_direct_gap_over_the_band_gap_by_DD-r²SCANH_in_eV": 0, "electronic_permittivity_by_r²SCAN": 12.49}, "structure": {"cell": {"a": 10.032, "b": 4.246, "c": 10.874}, "sites": [["Ba", "4c", 0.247, 0.25, 0.3262], ["Zn", "4c", 0.048, 0.25, 0.6172], ["Zn", "4c", 0.099, 0.25, 0.0505], ["As", "4c", 0.3504, 0.25, 0.0399], ["As", "4c", 0.4788, 0.25, 0.6595]], "relaxed_in": "r²SCAN", "starting_structure": "a measured one from the Crystallography Open Database"}, "notes_on_the_results": {"notes": ["That share is the inverse of the electronic permittivity, which by perturbation theory in r²SCAN is 12.5, the mean of the principal values 12.3, 12.4 and 12.8.", "Band gap in DD-r²SCANH, with spin–orbit coupling: 0.80 eV, direct, at Γ. Without the coupling the band gap is 0.87 eV. The change that the coupling makes was found on a coarser k-mesh."]}, "run_times": {"this_calculation": ["r²SCAN DFPT permittivity and Born charges with their ground state (20 atoms, 84 k-points, further k-points of its own for the field's response): 9.5 min on 16 vCPUs (Intel Xeon).", "r²SCAN-based global hybrid single point (20 atoms, 32 k-points): 68 s on 32 vCPUs (AMD EPYC).", "r²SCAN-based global hybrid single point (20 atoms, 8 k-points): 53 s on 16 vCPUs (Intel Xeon).", "r²SCAN+SOC single point with band energies (20 atoms, 36 k-points, with a search for the band edges over many further k-points): 65 s on 16 vCPUs (AMD EPYC).", "r²SCAN-based global hybrid single point with band energies (20 atoms, 8 k-points, bands at 2 k-points): 2.0 min on 16 vCPUs (Intel Xeon).", "r²SCAN-based global hybrid+SOC single point (20 atoms, 8 k-points): 40 min on 16 vCPUs (Intel Xeon).", "Together these used 15 vCPU-hours."]}}